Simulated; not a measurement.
{"formula": "CaB9N", "space_group": "R-3m", "property": "band gap under pressure", "method": {"name": "r²SCAN, from cells of slightly less and more volume with the shape and atoms relaxed, at 0 K", "program": "dft", "known_error": "In our tests of r²SCAN on nine mostly stiff crystals without moments, the gap's dE/d ln V was on average 1.0 eV from the measured one and its dE/dP 7 meV per GPa, though a soft crystal's error per GPa can be many times that."}, "structure": {"cell": {"a": 5.541, "c": 20.444}, "sites": [["Ca", "6c", 0, 0, 0.2006], ["B", "18h", 0.1034, 0.8966, 0.5362], ["B", "18h", 0.1074, 0.8926, 0.0681], ["B", "18h", 0.1564, 0.8436, 0.6808], ["N", "6c", 0, 0, 0.3103]], "relaxed_in": "r²SCAN", "starting_structure": "a guess, made by putting other elements into another crystal's structure, and relaxing or resizing it with learned potentials"}, "values": {"gap_slope_with_pressure_meV_per_GPa": -7.4, "gap_slope_with_log_volume_eV": 1.56, "least_direct_gap_slope_with_log_volume_eV": 1.56, "hydrostatic_bulk_modulus_GPa": 212}, "ground_state": {"method": "r²SCAN", "program": "dft", "energy_above_hull_meV_per_atom": 0, "band_gap_eV": 0.92, "magnetic_order": "none"}, "notes_on_the_results": {"notes": ["With 2% less and more volume (steps of 0.02 in ln V), and the shape and atoms relaxed, the pressure changes by +4.39 and −4.07 GPa, which is a bulk modulus of 212 GPa. Each 1% of volume changes a by 0.31% and c by 0.39%.", "The r²SCAN gap changes by −31 meV when squeezed and by +32 meV when stretched, so dE/d ln V is 1.56 eV and dE/dP is −7.4 meV per GPa.", "The gap stays direct, so the least direct gap has nearly the same slope.", "The remaining notes are on the crystal's structure and ground state.", "At its size, the gap in r²SCAN is typically 20 to 40% too narrow, by our tests, and can be under half the real one."]}, "run_times": {"this_property": ["r²SCAN relaxation in a fixed cell, 5 runs (22 atoms, 245 k-points): from 9 s (3 steps) to 15 s (4 steps) on 16 vCPUs (Intel Xeon), summing to 60 s.", "r²SCAN single point with band energies, 3 runs (22 atoms, 4×4×4 k-mesh): from 12 s (bands at 21 k-points) to 13 s (bands at 27 k-points) on 4 vCPUs (Intel Xeon), summing to 38 s.", "Together these used 19 vCPU-minutes."]}}